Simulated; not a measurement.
{"formula": "PbIn2PaCl8", "space_group": "P2/m", "property": "band gap", "method": {"name": "HSE06, without phonons or spin–orbit coupling", "program": "dft", "known_error": "We have no test on such magnets, and in our tests on four magnetic dioxides of actinides HSE06 missed the measured gap by 0.3 eV on average."}, "notes": ["Spin–orbit coupling, which is left out, may narrow this gap.", "In our tests on 186 insulators with lead, it took 0.3 eV off the gap in the median, and up to 1.4.", "HSE06 with spin–orbit coupling isn't set up here for magnets.", "Coordinates of k are in the reciprocal axes of the conventional cell.", "The remaining notes are on the crystal's structure and ground state.", "Few compounds of Pa have been made, so a missing competing phase is likelier than usual.", "A partly filled 5f shell has several states in r²SCAN, and a calculation can end in one that is up to 0.1 eV per atom above the lowest, with another gap and another ranking of the magnetic orders.", "r²SCAN puts the filled 5f levels of protactinium too high and the empty ones too low, so the real gap may be much wider than r²SCAN's, as it was by 1.5 to 2 eV in our tests of three dioxides.", "The ground state's two gaps alone don't show whether spin–orbit coupling has inverted the bands.", "r²SCAN+rVV10 can choose the wrong magnetic order, or give one to a crystal that really has none."], "caution": "The crystal's structure or ground state is in some doubt; see the notes after the results.", "structure": {"cell": {"a": 7.555, "b": 8.832, "c": 5.81, "beta": 102.01}, "sites": [["Pb", "1a", 0, 0, 0], ["In", "2l", 0.5, 0.2411, 0.5], ["Pa", "1b", 0, 0.5, 0], ["Cl", "2m", 0.2292, 0, 0.4547], ["Cl", "2n", 0.199, 0.5, 0.4239], ["Cl", "4o", 0.2195, 0.2711, 0.9301]], "relaxed_in": "r²SCAN+rVV10", "starting_structure": "a calculated one from the Alexandria database"}, "values": {"band_gap_eV": 3.23, "gap_type": "direct", "valence_top_at": "zone-boundary point k = (0.5, 0, 0)", "conduction_bottom_at": "zone-boundary point k = (0.5, 0, 0)", "least_direct_gap_eV": 3.23, "band_gap_with_spin_orbit_eV": null}, "ground_state": {"method": "r²SCAN+rVV10", "program": "dft", "energy_above_hull_meV_per_atom": 68, "band_gap_eV": 1.21, "band_gap_with_spin_orbit_eV": 0.96, "magnetic_order": "ferromagnetic", "kind_of_order_is_decided_in_this_method": false}, "notes_on_the_results": {"notes": ["Both edges belong to the majority spin.", "The remaining notes are on the crystal's structure and ground state.", "The crystal's relaxation moved far from the starting structure.", "The ground state's moments on protactinium are the spins alone, without the orbital moments that spin–orbit coupling brings. The real moments on protactinium, and their order, may be quite different, or they may vanish.", "The magnetic order is undecided, since the lowest states are too close to rank with confidence."]}, "run_times": {"this_property": ["HSE06 single point with band energies, 2 runs (12 atoms, 20 k-points, bands at 6 k-points, spin-polarised): 5.8 to 6.0 min each on 16 vCPUs.", "PBEsol+U single point, 2 runs (12 atoms, 8 k-points, spin-polarised): 13 to 18 s each on 4 vCPUs (Intel Xeon).", "PBEsol+U search for the lowest filling of the orbitals (12 atoms, 8 k-points, spin-polarised, light settings): 34 s on 4 vCPUs (Intel Xeon).", "Together these used 3.2 vCPU-hours."]}}